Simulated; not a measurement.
{"formula": "AgVOF4", "space_group": "P2_1/c", "property": "infrared spectrum", "method": {"name": "r²SCAN, from the harmonic vibrations at Γ and the Born charges", "program": "dft", "known_error": "In our tests of r²SCAN on 200 measured infrared and Raman lines of 41 crystals, half of the frequencies were within 1.6% and nine in ten within 7%, soft ones worst, but no intensity was compared with a measurement."}, "notes": ["By symmetry, the optical modes are 21Ag + 21Bg, seen in Raman spectra alone; and 20Au + 19Bu, seen in infrared spectra alone.", "Only a few kinds of bond are examined in naming a mode's motion, so it may also stretch others.", "The lines are at their harmonic, transverse frequencies. Stability away from Γ wasn't calculated. Intensities are areas, averaged over directions and for a mole of the formula as it's written. A relative one has the largest as 100, and is null where symmetry forbids the line. Brackets give the direction of the field that is absorbed. Only the main shares of the kinetic energy are given.", "The remaining notes are on the crystal's structure and ground state.", "r²SCAN puts Cu's and Ag's filled d levels too high, so such a compound's gap is typically 1 to 2 eV too narrow, and can close."], "caution": "Some of these results are doubtful; see the notes after them.", "structure": {"cell": {"a": 5.439, "b": 4.912, "c": 13.811, "beta": 98.48}, "sites": [["Ag", "4e", 0.1739, -0.0317, 0.4159], ["V", "4e", 0.3412, -0.0018, 0.1419], ["O", "4e", 0.1693, 0.7036, 0.5712], ["F", "4e", 0.1163, 0.2126, 0.1878], ["F", "4e", 0.3894, 0.2217, 0.5599], ["F", "4e", 0.3507, 0.1094, 0.8717], ["F", "4e", 0.3809, 0.6748, 0.7592]], "relaxed_in": "r²SCAN", "starting_structure": "a calculated one from the Materials Project"}, "values": {"infrared_active_lines": 39, "strongest_line_cm-1": 641, "its_intensity_km_per_mol": 570, "total_intensity_km_per_mol": 2670, "highest_polar_longitudinal_frequency_cm-1": 1010, "lines": [{"frequency_cm-1": 29, "symmetry": "Au (∥ b)", "relative_intensity": 0, "raman_active": false, "kinetic_energy": "Ag 48%, F 27%"}, {"frequency_cm-1": 33, "symmetry": "Bg", "relative_intensity": null, "raman_active": true, "kinetic_energy": "Ag 48%, F 28%, V 19%"}, {"frequency_cm-1": 35, "symmetry": "Ag", "relative_intensity": null, "raman_active": true, "kinetic_energy": "Ag 49%, F 32%, V 16%"}, {"frequency_cm-1": 39, "symmetry": "Ag", "relative_intensity": null, "raman_active": true, "kinetic_energy": "F 44%, Ag 41%"}, {"frequency_cm-1": 42, "symmetry": "Bu (⊥ b)", "relative_intensity": 0, "raman_active": false, "kinetic_energy": "Ag 63%, F 16%"}, {"frequency_cm-1": 55, "symmetry": "Bg", "relative_intensity": null, "raman_active": true, "kinetic_energy": "Ag 82%"}, {"frequency_cm-1": 56, "symmetry": "Ag", "relative_intensity": null, "raman_active": true, "kinetic_energy": "Ag 43%, F 38%"}, {"frequency_cm-1": 62, "symmetry": "Au (∥ b)", "relative_intensity": 0, "raman_active": false, "kinetic_energy": "Ag 80%, F 16%"}, {"frequency_cm-1": 63, "symmetry": "Bg", "relative_intensity": null, "raman_active": true, "kinetic_energy": "Ag 62%, F 25%"}, {"frequency_cm-1": 67, "symmetry": "Ag", "relative_intensity": null, "raman_active": true, "kinetic_energy": "Ag 48%, F 31%"}, {"frequency_cm-1": 75, "symmetry": "Bu (⊥ b)", "relative_intensity": 7, "raman_active": false, "kinetic_energy": "Ag 53%, F 33%"}, {"frequency_cm-1": 80, "symmetry": "Au (∥ b)", "relative_intensity": 1, "raman_active": false, "kinetic_energy": "F 58%, O 29%"}, {"frequency_cm-1": 84, "symmetry": "Bg", "relative_intensity": null, "raman_active": true, "kinetic_energy": "F 62%"}, {"frequency_cm-1": 87, "symmetry": "Au (∥ b)", "relative_intensity": 0, "raman_active": false, "kinetic_energy": "Ag 46%, F 29%"}, {"frequency_cm-1": 88, "symmetry": "Ag", "relative_intensity": null, "raman_active": true, "kinetic_energy": "Ag 46%, F 31%, V 17%"}, {"frequency_cm-1": 97, "symmetry": "Bg", "relative_intensity": null, "raman_active": true, "kinetic_energy": "F 39%, V 32%, O 17%"}, {"frequency_cm-1": 98, "symmetry": "Bu (⊥ b)", "relative_intensity": 1, "raman_active": false, "kinetic_energy": "Ag 36%, F 32%, V 22%"}, {"frequency_cm-1": 99, "symmetry": "Ag", "relative_intensity": null, "raman_active": true, "kinetic_energy": "F 42%, Ag 30%"}, {"frequency_cm-1": 101, "symmetry": "Au (∥ b)", "relative_intensity": 3, "raman_active": false, "kinetic_energy": "Ag 43%, F 29%, V 19%"}, {"frequency_cm-1": 102, "symmetry": "Bg", "relative_intensity": null, "raman_active": true, "kinetic_energy": "Ag 46%, F 36%"}, {"frequency_cm-1": 110, "symmetry": "Bu (⊥ b)", "relative_intensity": 1, "raman_active": false, "kinetic_energy": "F 45%, Ag 28%, O 18%"}, {"frequency_cm-1": 112, "symmetry": "Ag", "relative_intensity": null, "raman_active": true, "kinetic_energy": "F 64%, Ag 23%"}, {"frequency_cm-1": 116, "symmetry": "Au (∥ b)", "relative_intensity": 0, "raman_active": false, "kinetic_energy": "F 90%"}, {"frequency_cm-1": 122, "symmetry": "Bu (⊥ b)", "relative_intensity": 1, "raman_active": false, "kinetic_energy": "F 76%"}, {"frequency_cm-1": 124, "symmetry": "Bg", "relative_intensity": null, "raman_active": true, "kinetic_energy": "F 59%, Ag 19%"}, {"frequency_cm-1": 141, "symmetry": "Bu (⊥ b)", "relative_intensity": 0, "raman_active": false, "kinetic_energy": "F 65%, O 27%"}, {"frequency_cm-1": 152, "symmetry": "Ag", "relative_intensity": null, "raman_active": true, "kinetic_energy": "F 51%, V 29%"}, {"frequency_cm-1": 154, "symmetry": "Au (∥ b)", "relative_intensity": 1, "raman_active": false, "kinetic_energy": "F 61%, V 21%"}, {"frequency_cm-1": 157, "symmetry": "Au (∥ b)", "relative_intensity": 2, "raman_active": false, "kinetic_energy": "F 73%"}, {"frequency_cm-1": 162, "symmetry": "Bg", "relative_intensity": null, "raman_active": true, "kinetic_energy": "F 68%, O 20%"}, {"frequency_cm-1": 173, "symmetry": "Bg", "relative_intensity": null, "raman_active": true, "kinetic_energy": "F 89%"}, {"frequency_cm-1": 187, "symmetry": "Ag", "relative_intensity": null, "raman_active": true, "kinetic_energy": "F 78%"}, {"frequency_cm-1": 187, "symmetry": "Bu (⊥ b)", "relative_intensity": 3, "raman_active": false, "kinetic_energy": "F 87%"}, {"frequency_cm-1": 187, "symmetry": "Bg", "relative_intensity": null, "raman_active": true, "kinetic_energy": "F 76%, O 18%"}, {"frequency_cm-1": 201, "symmetry": "Ag", "relative_intensity": null, "raman_active": true, "kinetic_energy": "F 93%"}, {"frequency_cm-1": 205, "symmetry": "Bu (⊥ b)", "relative_intensity": 3, "raman_active": false, "kinetic_energy": "F 82%"}, {"frequency_cm-1": 218, "symmetry": "Au (∥ b)", "relative_intensity": 2, "raman_active": false, "kinetic_energy": "F 87%"}, {"frequency_cm-1": 254, "symmetry": "Ag", "relative_intensity": null, "raman_active": true, "kinetic_energy": "F 75%"}, {"frequency_cm-1": 268, "symmetry": "Bg", "relative_intensity": null, "raman_active": true, "kinetic_energy": "F 83%"}, {"frequency_cm-1": 269, "symmetry": "Au (∥ b)", "relative_intensity": 5, "raman_active": false, "kinetic_energy": "F 77%"}, {"frequency_cm-1": 274, "symmetry": "Bu (⊥ b)", "relative_intensity": 2, "raman_active": false, "kinetic_energy": "F 82%"}, {"frequency_cm-1": 276, "symmetry": "Ag", "relative_intensity": null, "raman_active": true, "kinetic_energy": "F 66%, O 25%"}, {"frequency_cm-1": 280, "symmetry": "Au (∥ b)", "relative_intensity": 0, "raman_active": false, "kinetic_energy": "F 73%, O 15%"}, {"frequency_cm-1": 285, "symmetry": "Bu (⊥ b)", "relative_intensity": 7, "raman_active": false, "kinetic_energy": "F 66%, V 24%"}, {"frequency_cm-1": 286, "symmetry": "Au (∥ b)", "relative_intensity": 0, "raman_active": false, "kinetic_energy": "F 74%"}, {"frequency_cm-1": 287, "symmetry": "Ag", "relative_intensity": null, "raman_active": true, "kinetic_energy": "F 79%"}, {"frequency_cm-1": 291, "symmetry": "Bg", "relative_intensity": null, "raman_active": true, "kinetic_energy": "F 79%"}, {"frequency_cm-1": 298, "symmetry": "Bu (⊥ b)", "relative_intensity": 3, "raman_active": false, "kinetic_energy": "F 82%"}, {"frequency_cm-1": 305, "symmetry": "Bg", "relative_intensity": null, "raman_active": true, "kinetic_energy": "F 65%, V 21%"}, {"frequency_cm-1": 330, "symmetry": "Au (∥ b)", "relative_intensity": 0, "raman_active": false, "kinetic_energy": "F 71%, O 23%"}, {"frequency_cm-1": 331, "symmetry": "Bu (⊥ b)", "relative_intensity": 2, "raman_active": false, "kinetic_energy": "O 49%, F 39%", "motion": "turns VO groups"}, {"frequency_cm-1": 334, "symmetry": "Au (∥ b)", "relative_intensity": 2, "raman_active": false, "kinetic_energy": "F 42%, O 40%, V 18%", "motion": "turns VO groups"}, {"frequency_cm-1": 336, "symmetry": "Ag", "relative_intensity": null, "raman_active": true, "kinetic_energy": "F 71%, O 18%"}, {"frequency_cm-1": 337, "symmetry": "Bu (⊥ b)", "relative_intensity": 3, "raman_active": false, "kinetic_energy": "O 49%, F 40%", "motion": "turns VO groups"}, {"frequency_cm-1": 340, "symmetry": "Bg", "relative_intensity": null, "raman_active": true, "kinetic_energy": "O 47%, F 40%", "motion": "turns VO groups"}, {"frequency_cm-1": 340, "symmetry": "Ag", "relative_intensity": null, "raman_active": true, "kinetic_energy": "O 47%, F 41%", "motion": "turns VO groups"}, {"frequency_cm-1": 340, "symmetry": "Au (∥ b)", "relative_intensity": 0, "raman_active": false, "kinetic_energy": "F 60%, O 34%"}, {"frequency_cm-1": 345, "symmetry": "Bg", "relative_intensity": null, "raman_active": true, "kinetic_energy": "F 49%, O 34%, V 16%"}, {"frequency_cm-1": 346, "symmetry": "Bu (⊥ b)", "relative_intensity": 0, "raman_active": false, "kinetic_energy": "F 86%"}, {"frequency_cm-1": 346, "symmetry": "Bg", "relative_intensity": null, "raman_active": true, "kinetic_energy": "F 87%"}, {"frequency_cm-1": 347, "symmetry": "Ag", "relative_intensity": null, "raman_active": true, "kinetic_energy": "F 60%, O 26%"}, {"frequency_cm-1": 490, "symmetry": "Ag", "relative_intensity": null, "raman_active": true, "kinetic_energy": "F 98%", "motion": "stretches V–F"}, {"frequency_cm-1": 493, "symmetry": "Bg", "relative_intensity": null, "raman_active": true, "kinetic_energy": "F 98%", "motion": "stretches V–F"}, {"frequency_cm-1": 494, "symmetry": "Au (∥ b)", "relative_intensity": 0, "raman_active": false, "kinetic_energy": "F 98%", "motion": "stretches V–F"}, {"frequency_cm-1": 499, "symmetry": "Bu (⊥ b)", "relative_intensity": 4, "raman_active": false, "kinetic_energy": "F 97%", "motion": "stretches V–F"}, {"frequency_cm-1": 596, "symmetry": "Bu (⊥ b)", "relative_intensity": 82, "raman_active": false, "kinetic_energy": "F 60%, V 39%", "motion": "stretches V–F"}, {"frequency_cm-1": 596, "symmetry": "Ag", "relative_intensity": null, "raman_active": true, "kinetic_energy": "F 61%, V 38%", "motion": "stretches V–F"}, {"frequency_cm-1": 599, "symmetry": "Au (∥ b)", "relative_intensity": 77, "raman_active": false, "kinetic_energy": "F 68%, V 31%", "motion": "stretches V–F"}, {"frequency_cm-1": 613, "symmetry": "Bg", "relative_intensity": null, "raman_active": true, "kinetic_energy": "F 77%, V 22%", "motion": "stretches V–F"}, {"frequency_cm-1": 620, "symmetry": "Ag", "relative_intensity": null, "raman_active": true, "kinetic_energy": "F 86%", "motion": "stretches V–F"}, {"frequency_cm-1": 623, "symmetry": "Bu (⊥ b)", "relative_intensity": 34, "raman_active": false, "kinetic_energy": "F 90%", "motion": "stretches V–F"}, {"frequency_cm-1": 624, "symmetry": "Au (∥ b)", "relative_intensity": 24, "raman_active": false, "kinetic_energy": "F 74%, V 23%", "motion": "stretches V–F"}, {"frequency_cm-1": 632, "symmetry": "Au (∥ b)", "relative_intensity": 13, "raman_active": false, "kinetic_energy": "F 62%, V 36%", "motion": "stretches V–F"}, {"frequency_cm-1": 638, "symmetry": "Bg", "relative_intensity": null, "raman_active": true, "kinetic_energy": "F 67%, V 32%", "motion": "stretches V–F"}, {"frequency_cm-1": 639, "symmetry": "Ag", "relative_intensity": null, "raman_active": true, "kinetic_energy": "F 57%, V 42%", "motion": "stretches V–F"}, {"frequency_cm-1": 641, "symmetry": "Bu (⊥ b)", "relative_intensity": 100, "raman_active": false, "kinetic_energy": "F 57%, V 43%", "motion": "stretches V–F"}, {"frequency_cm-1": 687, "symmetry": "Bg", "relative_intensity": null, "raman_active": true, "kinetic_energy": "F 62%, V 37%", "motion": "stretches V–F"}, {"frequency_cm-1": 978, "symmetry": "Bu (⊥ b)", "relative_intensity": 48, "raman_active": false, "kinetic_energy": "O 74%, V 26%", "motion": "stretches V–O"}, {"frequency_cm-1": 995, "symmetry": "Au (∥ b)", "relative_intensity": 31, "raman_active": false, "kinetic_energy": "O 72%, V 27%", "motion": "stretches V–O"}, {"frequency_cm-1": 995, "symmetry": "Bg", "relative_intensity": null, "raman_active": true, "kinetic_energy": "O 73%, V 27%", "motion": "stretches V–O"}, {"frequency_cm-1": 997, "symmetry": "Ag", "relative_intensity": null, "raman_active": true, "kinetic_energy": "O 72%, V 27%", "motion": "stretches V–O"}]}, "ground_state": {"method": "r²SCAN", "program": "dft", "energy_above_hull_meV_per_atom": 0, "magnetic_order": "none"}, "notes_on_the_results": {"notes": ["The second strongest line, at 596 cm⁻¹, is 82% as strong as the strongest, so a small error could make them change places.", "The Born charges, as means over directions and each element's atoms, are 1.31 for Ag, 4.33 for V, −1.05 for O and −1.15 for F. A line's dipole needn't follow from the mean Born charges, since their principal values run from −2.15 to −0.46 for O and from −2.61 to −0.38 for F.", "The remaining notes are on the crystal's structure and ground state.", "The crystal's relaxation moved far from the starting structure."]}, "run_times": {"this_property": ["r²SCAN DFPT Γ-point phonons, permittivity and Born charges with their ground state (28 atoms, 50 k-points, further k-points of its own for the field's response): 1.8 min on 16 vCPUs (AMD EPYC)."]}}